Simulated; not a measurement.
{"property": "capture of carriers at a defect's level", "host": "β-Ga₂O₃", "formula": "Ga2O3", "space_group": "C2/m", "defect": "Be on a site of Ga next to Be on a site of Ga", "symbol": "Be_Ga–Be_Ga", "level": "(-1/-2)", "lies_on": "site 1 of Ga's 2 kinds (4 O at a mean 1.84 Å in the crystal) and site 1 of Ga's 2 kinds (4 O at a mean 1.84 Å in the crystal)", "method": "Every value is calculated by DFT, and not measured, in our plane-wave PAW DFT code. Each is under its method's name: the screened hybrid HSE06; DD-r²SCAN, which is r²SCAN with a share of 1/ε∞ = 0.265 of unscreened exact exchange; the middle-range hybrid HISS; or plain r²SCAN, whose gap is too narrow. The cell has 170 sites, on r²SCAN's lattice, with one mean-value k-point and smooth cutoffs centred on 510 eV (HSE06 and HISS) and 540 eV (DD-r²SCAN and r²SCAN). Each charge's start came from a search of many sites, shapes and spins in r²SCAN and HSE06, on an earlier build. HSE06 relaxed those starts. To find two states that a downhill path joins, one charge's structure is then given the other charge and relaxed. Each method relaxed both states at those spins, and followed each along the line through the minima, with closed shells kept unpolarised. Lower electronic states were searched for at both minima's structures, and not at the other points. The points take a looser SCF tolerance than the default, which moved a test's energy by under 0.2 meV. Where the carrier leaves its orbital on the defect, the difference of the two curves is extended as a straight line. Levels have Kumagai and Oba's correction (Phys. Rev. B 89, 195205), and count from that method's own band edges. The ions beyond the cell are added, as a second vibration that a point charge displaces, to the relaxation energies, Huang–Rhys factors, light, barriers and cross-sections. Cross-sections follow Alkauskas, Yan and Van de Walle (Phys. Rev. B 90, 075202), on each method's anharmonic curves. All take HSE06's electron–phonon coupling with the bands within 26 meV of the edge, uncorrected for the cell's charge, and a point charge's Sommerfeld factor at HSE06's harmonic mean mass. That analysis is by our own code. There is no spin–orbit coupling, dispersion term, vibrational entropy or narrowing of the gap by vibrations.", "lab_check": {"result": "This kind missed most of the marks that were set before it was compared with measurements. Only its levels passed. The figures are HSE06's, mostly for Si, Ge and GaN, and no gate oxide or silicon nitride was checked.", "levels": "Passed in HSE06 and DD-r²SCAN, and missed in the other two. 55 of 57 were found, and missed by 0.13 eV on average (10% of the gap), and by up to 0.67. DD-r²SCAN's missed by 0.13, HISS's by 0.18 and r²SCAN's by 0.28. Differences within a host missed by 0.14 eV, which is 90% of their mean size, though those over 0.2 eV had the right sign in 93% of pairs. The only three in oxides (Ga₂O₃ and ZnO) were all about 0.4 eV too shallow (34 to 71% of their depth). HSE06's gaps of GaN and AlN are 8% too narrow, and the other hybrids' 5 to 16% too wide. Oxides' gaps may be further off.", "relaxation_energies": "Missed. 20 were too large by 0.17 eV on average (53% of the measured mean), as an offset and not a factor, and the other hybrids' were larger still. In GaN about 0.07 eV of that comes from how the measured ones are defined. Changes within a host were good to 28%, and those over 0.1 eV had the right sign in 96% of pairs. Ten phonon energies were 37% too low, largely as they leave out the ions beyond the cell.", "light": "Missed. All 16 energies were too low, by 0.45 eV on average (17%; DD-r²SCAN's missed by 12% and HISS's by 11%) and by up to 1.3 in ZnO, though changes over 0.2 eV within a host all had the right sign. Ten widths in GaN were within 11% on average, but their order was unreliable.", "cross_sections": "Missed badly. 30 of 44 got a value. The 16 that release under three times their relaxation energy were off by a median factor of 10, and by up to 10⁵. The other 14 were off by a median factor of about 6,000, and by up to 10¹⁰ or more, nearly all too low, as were all 7 at attractive centres.", "barriers": "Missed. The cross-sections' own had a value for only 11, which missed by 0.02 eV on average, or as much as their size. Of the 16 classical barriers on the curves, 8 were under 0.1 eV, and the rest were 0.12 to 2.3 eV. So a high barrier or a small cross-section here doesn't show that the real capture is slow."}, "known_error": "A random sample, of 69 levels of 25 defects, was repeated in HSE06 in a cell about twice as large, at one k-point. In gaps over 2 eV the levels moved by 0.3% of the gap on average, the relaxation energies by 1.5% of their mean and the barriers by 5% of theirs. In narrower gaps those were 1.3%, 7% and 27%, the last mostly in a few cases. Cross-sections typically moved under twofold, but at worst by over 10⁵ (in Ge). By the later, fuller set of those repeats, about one in nine distances between the minima, and one in seven Huang–Rhys factors, moved by 10% or more. Searching 26 crossings in all coordinates changed their barriers by about 20% of their mean, and lowered 5 by over 0.1 eV. In a small cell, VASP's HSE06 repeated 172 sums of the two relaxation energies to 0.3% of their mean in the wider gaps, and to 0.5% in the narrower. In one more it ended in another electronic state, and was 55% higher. A barrier that rests on an extended curve is rough. Searching 61 defects again, with three times the random moves, found a lower state at 7 of their 183 stable charges (4%).", "definitions": "Q is the mass-weighted distance along the straight line from the higher charge's minimum (x = 0) to the lower's (x = 1). A charge's relaxation energy is its energy at the other's structure above its own minimum. Its phonon energy is from the cell's curvature along Q about that minimum, and its Huang–Rhys factor counts the phonons in its relaxation. A barrier on the curves is the least classical energy at which the two states meet, with the carrier at its band's edge. Tunnelling or a crossing off the line can make a real activation energy far lower, and a repulsive centre's field adds to it. Marcus's is (released − λ)²/4λ, for the mean relaxation energy λ, where the two are within twofold. A capture is inverted if it releases more than the final charge's relaxation energy. Light's energies are vertical ones, between the level and that band's edge. They're given where they lie in the gap and both charges keep the carrier on the defect, and don't show that it glows. A width is at half height, for a Gaussian. It takes one vibration along the line for all those in the cell, and so is narrower than they would give wherever soft and stiff ones both take part. A cross-section is for direct capture by many phonons alone, into one final structure, and is the coefficient over √(3kT/m), with the density-of-states mass. It leaves out capture through excited or hydrogen-like states, other vibrations, Auger capture and light, so a real one can be far larger. The carrier is taken to be in its band, though many oxides trap holes by themselves. A host's atom between the sites, with an empty site beside it, has sometimes just swung aside by about 1 Å, with its bonds whole. A small v is a vacancy.", "notes_with_values_in_HSE06_unless_they_name_another_method": ["In this host HSE06 traps a hole with no defect, about 0.24 eV from its band's edge. So a defect binds one only by as much as its level is deeper than that.", "Some of these results are doubtful; see the notes after them."], "band_gap_eV": {"HSE06": 4.21, "DD-r²SCAN": 5.54, "HISS": 5.39, "r²SCAN": 3.02}, "level_above_valence_band_eV": {"HSE06": 1.87, "DD-r²SCAN": 2.72, "HISS": 2.54, "r²SCAN": 1.07}, "distance_between_the_minima_u½Å": {"HSE06": 2.44, "DD-r²SCAN": 2.5, "HISS": 2.57, "r²SCAN": 2.19}, "longest_move_of_an_atom_Å": {"HSE06": 0.21, "DD-r²SCAN": 0.22, "HISS": 0.23, "r²SCAN": 0.2}, "part_of_each_relaxation_energy_from_ions_beyond_the_cell_eV": 0.3, "states": [{"charge": -1, "net_spin_μB": 1, "structure_in_HSE06": "One Be lies on a 4-fold site of Ga, with 4 O at 1.64 to 1.81 Å. One Be lies on a 4-fold site of Ga, with 4 O at 1.64 to 1.81 Å. Those two atoms are 3.13 Å apart.", "relaxation_is_a_rough_one_from_an_extended_curve_in": "r²SCAN", "relaxation_energy_eV": {"HSE06": 1.28, "DD-r²SCAN": 1.56, "HISS": 1.65, "r²SCAN": 0.81}, "phonon_energy_meV": {"HSE06": 39, "DD-r²SCAN": 41, "HISS": 41, "r²SCAN": 36}, "Huang_Rhys_factor": {"HSE06": 29.0, "DD-r²SCAN": 35.0, "HISS": 37.0, "r²SCAN": 18.0}}, {"charge": -2, "net_spin_μB": 0, "structure_in_HSE06": "One Be lies on a 4-fold site of Ga, with 4 O at 1.64 to 1.82 Å. One Be lies on a 4-fold site of Ga, with 4 O at 1.64 to 1.82 Å. Those two atoms are 2.85 Å apart.", "relaxation_energy_eV": {"HSE06": 1.59, "DD-r²SCAN": 1.72, "HISS": 1.78, "r²SCAN": 1.35}, "phonon_energy_meV": {"HSE06": 46, "DD-r²SCAN": 47, "HISS": 47, "r²SCAN": 46}, "Huang_Rhys_factor": {"HSE06": 32.0, "DD-r²SCAN": 34.0, "HISS": 35.0, "r²SCAN": 27.0}}], "electron_capture": {"reaction": "Be_Ga–Be_Ga(-1) + e⁻ → Be_Ga–Be_Ga(-2)", "centre": "repulsive", "energy_released_eV": {"HSE06": 2.34, "DD-r²SCAN": 2.82, "HISS": 2.85, "r²SCAN": 1.95}, "barrier_on_the_curves_eV": {"HSE06": 0.09, "r²SCAN": 0.06}, "Marcus's_barrier_eV": {"HSE06": 0.14, "DD-r²SCAN": 0.21, "HISS": 0.19, "r²SCAN": 0.18}, "emitted_light_eV": {"HSE06": 0.75, "DD-r²SCAN": 1.11, "HISS": 1.08, "r²SCAN": 0.6}, "its_width_at_0_K_eV": {"DD-r²SCAN": 0.67, "HISS": 0.68}, "absorbed_light_that_frees_the_carrier_eV": {"HSE06": 3.62, "DD-r²SCAN": 4.39, "HISS": 4.5}, "direct_multiphonon_cross_section_at_300_K_cm²": {"HSE06": 1.8e-20, "DD-r²SCAN": 2.6e-21, "HISS": 3.4e-21, "r²SCAN": 2.9e-20}, "its_range_among_the_hybrids_in_decades": 0.8, "in_HSE06": {"coupling_eV_per_u½Å": 0.005, "coupling_taken_at": "Be_Ga–Be_Ga(-1)", "Sommerfeld_factor_at_300_K": 0.029, "coefficient_at_300_K_cm³_per_s": 4.1e-13, "cross_section_cm²": {"150 K": 3.3e-21, "450 K": 4.7e-20}, "its_activation_energy_near_300_K_eV": 0.06}}, "hole_capture": {"reaction": "Be_Ga–Be_Ga(-2) + h⁺ → Be_Ga–Be_Ga(-1)", "centre": "attractive", "energy_released_eV": {"HSE06": 1.87, "DD-r²SCAN": 2.72, "HISS": 2.54, "r²SCAN": 1.07}, "barrier_rests_on_an_extended_curve_in": "HSE06, DD-r²SCAN, HISS and r²SCAN", "barrier_on_the_curves_eV": {"HSE06": 0.06, "r²SCAN": 0.03}, "Marcus's_barrier_eV": {"HSE06": 0.03, "DD-r²SCAN": 0.18, "HISS": 0.1, "r²SCAN": 0.0}, "emitted_light_eV": {"HSE06": 0.59, "DD-r²SCAN": 1.15, "HISS": 0.89}, "its_width_at_0_K_eV": {"DD-r²SCAN": 0.61, "HISS": 0.64}, "absorbed_light_that_frees_the_carrier_eV": {"HSE06": 3.46, "DD-r²SCAN": 4.43, "HISS": 4.31, "r²SCAN": 2.42}, "doubts_on_the_cross_section": "A value over 1.1e-14 cm² passes what s-wave scattering allows at 300 K, so it only shows that the capture is very fast.", "direct_multiphonon_cross_section_at_300_K_cm²": {"HSE06": 3.6e-13, "DD-r²SCAN": 2.7e-15, "HISS": 4.7e-14, "r²SCAN": 8.5e-13}, "its_range_among_the_hybrids_in_decades": 2.1, "in_HSE06": {"coupling_eV_per_u½Å": 0.034, "coupling_taken_at": "Be_Ga–Be_Ga(-1)", "Sommerfeld_factor_at_300_K": 56.0, "coefficient_at_300_K_cm³_per_s": 2.2e-06, "cross_section_cm²": {"150 K": 5.5e-13, "450 K": 3e-13}, "its_activation_energy_near_300_K_eV": -0.01}}, "agreement_between_methods": {"the_level_lies": {"in the gap's lower half": "HSE06, DD-r²SCAN, HISS and r²SCAN"}, "the_lower_barrier_on_the_curves_is": {"neither, within 0.05 eV or both too high": "HSE06, HISS and r²SCAN", "the electron's": "DD-r²SCAN"}, "the_electron's_capture_is": {"inverted": "HSE06, DD-r²SCAN, HISS and r²SCAN"}, "the_hole's_capture_is": {"inverted": "HSE06, DD-r²SCAN, HISS and r²SCAN"}, "range_of_λ_among_the_hybrids_as_percent_of_its_mean": 17}, "atoms_in_HSE06": {"orbital_that_takes_the_carrier": "By Löwdin's projections at x = 0.5 and one k-point, which can make like atoms differ, it has 76% on O7 (mostly p) and 6% on O8 (mostly p), and 1% on the half of the atoms that is furthest from the defect.", "bonds_and_near_distances_that_change_most_Å_from_-1_to_-2": ["O7–Ga1 2.123 → 1.887", "Ga1–O9 2.004 → 2.193", "O7–Be1 1.811 → 1.641", "O7–Be2 1.806 → 1.639", "O6–Be2 1.707 → 1.820", "O5–Be1 1.706 → 1.818"], "columns": "atom | place at x = 0, in Å from the defect's middle | move to x = 1, in Å | moments at x = 0 and 1, in μB | Bader charges likewise", "nearest_atoms": ["Be1 | 0.00 -1.56 0.00 | 0.12 0.14 0.00 | 0.01 0.00 | 1.76 1.76", "Be2 | 0.00 1.56 0.00 | 0.12 -0.14 -0.01 | 0.01 0.00 | 1.76 1.76", "O1 | -0.35 1.52 -1.60 | 0.00 0.01 -0.02 | 0.02 0.00 | -1.45 -1.44", "O2 | -0.35 -1.52 -1.60 | 0.00 -0.01 -0.01 | 0.02 0.00 | -1.45 -1.44", "O3 | 0.96 -2.87 0.28 | 0.03 0.02 0.00 | 0.00 0.00 | -1.44 -1.43", "O4 | 0.96 2.87 0.29 | 0.03 -0.02 -0.01 | 0.00 0.00 | -1.44 -1.43", "O5 | -1.22 -1.53 1.19 | 0.00 0.01 0.03 | 0.01 0.00 | -1.45 -1.42", "O6 | -1.22 1.53 1.19 | 0.00 -0.01 0.03 | 0.01 0.00 | -1.44 -1.42", "O7 | 0.87 0.00 0.27 | 0.03 0.00 -0.03 | 0.83 0.00 | -0.91 -1.58", "O8 | 0.52 0.00 2.88 | -0.04 0.00 0.18 | 0.06 0.00 | -1.31 -1.34", "Ga1 | 2.96 0.00 0.62 | -0.21 0.00 -0.05 | 0.01 0.00 | 2.03 2.02", "O9 | 4.85 0.00 1.29 | -0.03 0.00 0.02 | 0.00 0.00 | -1.35 -1.35"]}, "curves_in_HSE06": {"columns": "x | Q in u½Å | the cell's energy in eV above its own minimum, of Be_Ga–Be_Ga(-1) | of Be_Ga–Be_Ga(-2). Brackets mark a point that the curve leaves out, as one charge's electrons are changing their state there or before it, and a dash one that wasn't obtained.", "points": ["-1.53 | -3.72 | 2.614 | (6.773)", "-1.13 | -2.76 | 1.407 | 5.090", "-0.74 | -1.81 | 0.603 | 3.593", "-0.36 | -0.88 | 0.141 | 2.291", "0.00 | 0.00 | 0.000 | 1.294", "0.25 | 0.61 | 0.067 | 0.753", "0.50 | 1.22 | 0.268 | 0.347", "0.75 | 1.83 | 0.591 | 0.090", "1.00 | 2.44 | (0.987) | 0.000", "1.31 | 3.21 | (1.421) | 0.158", "1.60 | 3.92 | – | 0.623", "1.89 | 4.61 | – | 1.427", "2.16 | 5.28 | – | 2.635"]}, "host_crystal": {"primitive_cell_Å": ["0.0000 3.0398 0.0000", "-1.3888 0.0000 5.6410", "6.1283 -1.5199 0.0022"], "supercell_matrix": [[-2, -2, -1], [-4, 1, 0], [1, -1, -2]], "nearest_image_Å": 12.6, "means_over_directions_in_r²SCAN": {"optical_permittivity": 3.78, "static_permittivity": 11.0, "mean_longitudinal_optical_phonon_meV": 80}, "masses_of_one_band_and_valley_in_HSE06": {"electron": {"density_of_states": 0.27, "harmonic_mean": 0.27}, "hole": {"density_of_states": 3.7, "harmonic_mean": 3.6}}}, "notes_on_the_results": {"notes_with_values_in_HSE06_unless_they_name_another_method": ["This Be_Ga–Be_Ga(-2) lies 0.27 eV above the lowest that was found at that charge, and so is metastable. The level between the two charges' lowest states is at 1.60 eV from the valence band's edge.", "In the search for starts this pair at -2 lay above its separated parts at every Fermi level, so there it isn't bound, and would last only while they can't move.", "In HSE06 the carrier changes its orbital on the defect between the minima. The curves keep to one orbital, so barriers beyond that change are less sure."]}, "run_times": ["HSE06 relaxation and search for lower electronic states in our DFT code, 4 runs (170 atoms): 21 to 46 s each on one H100.", "HSE06 in our DFT code: both charges' relaxations, the points of both curves, and the searches for lower electronic states (170 atoms): 179 s on one H100.", "HSE06 relaxation of the perfect supercell, and band edges in the primitive cell, in our DFT code (170 atoms): 19 s on one H200.", "HSE06 electron–phonon couplings with the band edges in our DFT code (170 atoms): 159 s on one H100.", "DD-r²SCAN in our DFT code: both charges' relaxations, the points of both curves, and the searches for lower electronic states (170 atoms): 243 s on one H100.", "DD-r²SCAN relaxation of the perfect supercell, and band edges in the primitive cell, in our DFT code (170 atoms): 17 s on one H200.", "HISS in our DFT code: both charges' relaxations, the points of both curves, and the searches for lower electronic states (170 atoms): 255 s on one H100.", "HISS relaxation of the perfect supercell, and band edges in the primitive cell, in our DFT code (170 atoms): 51 s on one H200.", "r²SCAN in our DFT code: both charges' relaxations, the points of both curves, and the searches for lower electronic states (170 atoms): 982 s on 32 vCPUs (AMD EPYC 9755).", "r²SCAN relaxation of the perfect supercell, and band edges in the primitive cell, in our DFT code (170 atoms): 20 s on 32 vCPUs (AMD EPYC)."]}